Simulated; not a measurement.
{"formula": "Pd5Si", "space_group": "C2/m", "property": "relaxed structure and formation energy", "method": {"name": "r²SCAN", "program": "dft", "known_error": "On alloys and other crystals with few anions or none in our tests, it missed measured formation enthalpies by 0.05 eV per atom and volumes by 1.5% on average. Its competing phases and elements may have used one too. Put on one zero, their energies agreed within 0.13 meV per atom in nine of ten, but about one magnetic run in fifty ended in another state."}, "notes": ["The hull is built from a list of measured and predicted phases of these elements, in the same method. Most of those were relaxed by a learned potential and then loosely by DFT, which in a few left the potential's cell as it was.", "In our tests the cohesive energies of 22 transition metals missed by 0.4 eV per atom on average, and a compound carries its elements' errors in proportion.", "The states at the Fermi level are averaged over about 0.1 eV.", "A label such as Pd1 counts that element's sites, in the structure's order.", "The formation energy is relative to fcc Pd (ferromagnetic in r²SCAN, unlike the real metal; the moments lower that metal by about 10 meV per Pd atom) and diamond Si."], "values": {"formation_energy_eV_per_atom": -0.35, "energy_above_hull_meV_per_atom": 64, "cohesive_energy_eV_per_atom": 4.54, "band_gap_eV": 0.0, "states_at_fermi_level_per_eV_per_atom": 0.52, "unenhanced_sommerfeld_coefficient_mJ_per_K2_per_mol_of_atoms": 1.23, "density_g_per_cm3": 10.64, "volume_Å3_per_atom": 14.57, "magnetic_order": "none", "dimensions_of_bonding": 3, "is_polar": false, "nearest_neighbours_Å": {"Pd–Si": 2.34}, "neighbours": {"Pd1": "2 Si at 2.68 Å and 10 Pd (4 at 2.76, 2 at 2.87 and 4 at 2.93 Å)", "Pd2": "2 Si at 2.52 Å and 11 Pd at 2.67 to 3.06 Å", "Pd3": "1 Si at 2.34 Å and 9 Pd at 2.65 to 2.79 Å", "Si": "8 Pd (2 at 2.34, 4 at 2.52 and 2 at 2.68 Å) [cube]"}, "lowest_mixture_of_other_formulas": [{"formula": "Pd9Si2", "space_group": "Pnma", "share_of_atoms": 0.917, "formation_energy_eV_per_atom": -0.451, "structure_is_from": "the Materials Project"}, {"formula": "Pd", "share_of_atoms": 0.083}], "energy_above_that_mixture_meV_per_atom": 64}, "measured": ["Measured on Pd5Si (monoclinic, P21): density 10.76 g/cm³ (calculated from X-ray cell)."], "structure": {"cell": {"a": 8.913, "b": 4.209, "c": 5.367, "beta": 119.7}, "sites": [["Pd", "2a", 0, 0, 0], ["Pd", "4i", 0.3658, 0, 0.2174], ["Pd", "4i", 0.2986, 0, 0.6733], ["Si", "2c", 0, 0, 0.5]], "relaxed_in": "r²SCAN", "before_relaxation": {"source": "a guess, made by putting other elements into a known structure and scaling its cell", "space_group": "C2/m", "cell": {"a": 8.456, "b": 3.872, "c": 5.479, "beta": 107.31}, "sites": [["Pd", "2a", 0, 0, 0], ["Pd", "4i", 0.3262, 0, 0.1523], ["Pd", "4i", 0.3365, 0, 0.6838], ["Si", "2c", 0, 0, 0.5]]}}, "notes_on_the_results": {"notes": ["DFT reaches this structure both by itself and after a learned potential has taken the relaxation's first steps. No distortion of lower symmetry was looked for, except any that an order of spins or orbitals brings, so the crystal may be unstable against one.", "Another structure of this formula, one built by analogy with a form of Pd₅Ge, in space group C2/m too but with its atoms arranged differently, lies 54 meV per atom below the crystal. That structure has a formation energy of −0.404 eV per atom and 14.5 Å³ per atom, and is listed with 12 atoms in its primitive cell. On its own mesh of k-points, that structure's gap is zero in r²SCAN.", "No lower state came from starting with parallel spins."]}, "run_times": {"relaxation_and_ground_state": ["The learned potential PET-MAD, first guess at the structure, which DFT may not use (6 atoms): 10 s on 4 vCPUs (Intel Xeon).", "r²SCAN single point, 6 runs (6 atoms): from 11 s (400 k-points, light settings) to 29 s (1,080 k-points) on 4 vCPUs (AMD EPYC), summing to 1.8 min.", "r²SCAN relaxation, 2 runs (6 atoms): 10 s (420 k-points, 6 steps) and 17 s (1,080 k-points, 5 steps) on 16 vCPUs (AMD EPYC).", "r²SCAN relaxation, 2 runs (6 atoms): 12 s (180 k-points, 3 steps) and 25 s (192 k-points, 9 steps) on 4 vCPUs (AMD EPYC).", "r²SCAN single point with band energies (6 atoms, 480 k-points, bands at 677 k-points): 15 s on 16 vCPUs (AMD EPYC).", "Together these used 22 vCPU-minutes."]}}